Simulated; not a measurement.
{"formula": "AcCoC2", "space_group": "Amm2", "property": "electric field gradients and quadrupole couplings", "method": {"name": "r²SCAN", "program": "dft", "known_error": "In our tests on 74 crystals, none a known magnet or with a U, 83 quadrupole couplings lay typically 10% from the measured ones, but small ones can be far off, and in four salts with nearly degenerate d orbitals Fe's Mössbauer splittings were mostly 1.6 to 3 times too large."}, "notes": ["The gradients are for atoms at rest. Vzz is the tensor's principal value of largest size. A coupling is the size of eQVzz/h, for the isotope's tabulated quadrupole moment Q (Stone, IAEA, INDC(NDS)-0833, 2021).", "We haven't compared a gradient at Ac with measurement, so the known error doesn't cover it.", "The gradients are those of the magnetic state, whose order, uneven filling of the orbitals or slight distortion can give a site a gradient or an asymmetry that the structure's symmetry forbids. Where it makes a site's atoms differ, the largest is given. An NQR line leaves out the hyperfine field of that order, which would split it.", "The values leave out spin–orbit coupling.", "The remaining notes are on the crystal's structure and ground state.", "r²SCAN puts the magnetic metals Cr, Fe and Co too low in energy beside many of their compounds, so one that has been made can seem unstable, most of all where that element is among its competing phases."], "caution": "Some of these results are doubtful; see the notes after them.", "structure": {"cell": {"a": 4.123, "b": 4.573, "c": 6.216}, "sites": [["Ac", "2a", 0, 0, 0], ["Co", "2b", 0.5, 0, 0.3879], ["C", "4e", 0.5, 0.15, 0.6896]], "relaxed_in": "r²SCAN", "starting_structure": "a calculated one, made by putting other elements into a structure from the Materials Project or the Crystallography Open Database and relaxing it with the learned potential PET-OMat"}, "values": {"sites": {"Ac": {"Vzz_1e21_V_per_m2": -39.8, "asymmetry": 0.04}, "Co": {"Vzz_1e21_V_per_m2": 11.4, "asymmetry": 0.33, "Vzz_axis": "along a", "isotope": "59Co", "quadrupole_coupling_size_MHz": 116, "highest_NQR_line_MHz": 24.5}, "C": {"Vzz_1e21_V_per_m2": 3.28, "asymmetry": 0.99}}}, "ground_state": {"method": "r²SCAN", "program": "dft", "energy_above_hull_meV_per_atom": 30, "magnetic_order": "antiferromagnetic", "kind_of_order_is_decided_in_this_method": false}, "notes_on_the_results": {"notes": ["By Löwdin's projections, Co's d orbitals hold 7.81 electrons, and dxy + dx²−y² − (dxz + dyz)/2 − dz² is −0.18, with z along the axis of Vzz. These counts move charge from anions to cations, so they compare only between sites with like neighbours, and to about 0.03 electron. A positive imbalance makes Vzz more positive, but uneven p orbitals, which aren't counted, often outweigh it.", "At Ac and C, a coarser mesh of k-points may change the gradient by up to a quarter, or by 0.04 × 10²¹ V/m² where it is small.", "Where the asymmetry is near 1, Vzz's sign and axis say little.", "The remaining notes are on the crystal's structure and ground state.", "Another structure of this formula, one built by analogy with a form of LaCoC₂, in space group Cc, lies 11 meV per atom below the crystal.", "The magnetic order is undecided, since the lowest states are too close to rank with confidence. Only some starts reach its moments, and DFT often gives such a metal moments that the real one lacks, so this one's may not be real."]}, "run_times": {"this_property": ["r²SCAN single point with electric field gradients, 2 runs (8 atoms, spin-polarised): 1.9 min (1,632 k-points) and 3.8 min (3,549 k-points) on 16 vCPUs (Intel Xeon).", "r²SCAN single point (8 atoms, 2,016 k-points, spin-polarised): 2.1 min on 16 vCPUs (Intel Xeon).", "Together these used 2.1 vCPU-hours."]}}